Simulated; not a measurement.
{"material": "amorphous Sr₀.₈Al₀.₂O₁.₁ on Si₃Ge", "family": "amorphous insulators on silicon, germanium and other cubic channels", "design": {"channel": "Si3Ge", "host": "Sr", "guest": "Al", "share": 0.2, "nitrogen": 0}, "what": "band alignment of amorphous Sr₀.₈Al₀.₂O₁.₁ and Si₃Ge(001), as the mean of 10 stacks", "method": "A stack is periodic, with two abrupt interfaces on Si₃Ge(001), and has no native oxide, interlayer or hydrogen. No fixed charge is added. The insulator has just enough extra anions to take the electrons of the faces' cut bonds. The channel is an unstrained, ordered cell of eight atoms, and not a random alloy. The insulator was melted and quenched between the faces by the learned potential PET-MAD, with every mass set to 25 u, under restraints that keep the channel whole, its back bonds free of anions, the anions apart and the film unpolarised. Then r²SCAN relaxed it for up to about eight steps at one k-point, with the channel's inner planes held, and lined up the two sides by the potentials at their atoms. The insulator's edges are medians over 6 cells of the glass alone, which PET-MAD quenched and r²SCAN relaxed. They are from PBE0 with 1/ε∞ of exact exchange, in one snapshot of PET-MAD's zero-point and 300 K vibrations. The channel's edges are HSE06's at r²SCAN's lattice, with the valence edge raised as spin–orbit coupling raises r²SCAN's. The code is our DFT code, but for the channel's lattice and spin–orbit shift and the glass's ε∞, which are VASP's. VASP is version 6.6.1, in our patched build r9 for the channel, and our patched build r10 for the permittivity. Stacks and cells of the glass are tested by their structures, with limits of our own, and those that fail are left out of the means. A stack fails if no chain of bonds leads through its insulator, if it holds a molecule of N₂, or if it partly crystallised. A cell of the glass fails for either of the last two reasons, and also counts as partly crystallised if neighbouring cations' bond-order vectors q₆ overlap by over 0.5 on average. One with a bond between two anions is also run in r²SCAN on 2×2×2 k-points, and fails unless it has a gap of at least 0.5 eV there. Any that fail several tests are counted under only one. The method's own check against measurements was made without these tests. PET-MAD gives forces in two ways, as the gradient of its energy and by a quicker direct prediction, which needn't agree with it. The glass alone was quenched with the gradient. The stacks, and the glasses in the method's own check against measurements, were quenched with the direct forces. On average, the middles of the stacks' films are 90% as dense as the glass. The optical permittivity is from r²SCAN in VASP.", "check_against_measurements": {"summary": "This method failed its check, against internal photoemission from one group on 12 channels and photoemission from seven groups on silicon. Between channels, a change in the insulator's conduction edge over the channel's valence edge was 0.68 eV off (root mean square), where 0.5 was allowed and predicting no change gives 0.70. A change of insulator was 0.69 eV off for electrons, against 0.64, and 0.87 for holes, against 0.92. Without silica, both were about twice as far off as predicting no change. Against internal photoemission, the conduction edges of insulators other than silica lay 0.5 eV too low on silicon, on average, and 0.5 eV too high on germanium. Barriers for holes were 0.7 eV too high on average, and Al₂O₃'s and HfO₂'s on silicon 0.9 to 2.3 eV too high. Nine of the alloy channels weren't compared, SiGe among them. The channel's gap, which the barrier for electrons subtracts, is unchecked, as are the density, the permittivity and the bonds.", "properties": {}}, "caveats": ["The potential feels no long-range field, and it sets where the ions near the interface end up, and so the interface's dipole. Melting eight pairs again in r²SCAN moved their mean barriers by up to 0.7 eV, and the standard errors leave that out.", "A stack has a gap if r²SCAN gives it over 0.3 eV at its one k-point. The others are averaged in, and the mean is unsound if they are the majority.", "By our own rule, a cell is partly crystallised if its cations' strongest Bragg peak is over half a perfect crystal's. Glassy ones have 0.15 to 0.4 of it, and some lie between.", "The hybrid's gaps of these glasses can miss those of real films by about 2 eV either way. Silica's is 9.9 eV against a measured 8.9 (Afanas'ev and Stesmans, 2000)."], "percent_of_stacks_with_a_gap": 100.0, "channel_gap_ev": 0.915, "values": {"electron_barrier_ev": 1.556, "hole_barrier_ev": 2.654, "insulator_gap_ev": 5.125, "density_g_cm3": 4.175, "optical_permittivity": 3.142}, "standard_errors_of_sampling": {"electron_barrier_ev": 0.089, "hole_barrier_ev": 0.104, "insulator_gap_ev": 0.072, "density_g_cm3": 0.022, "optical_permittivity": 0.014}, "standard_deviation_between_stacks_ev": 0.209, "with_the_glass_edges_from": {"r2scan": {"electron_barrier_ev": 0.911, "hole_barrier_ev": 1.261}, "hse06": {"electron_barrier_ev": 1.125, "hole_barrier_ev": 1.983}, "dielectric_dependent_pbe0_at_rest": {"electron_barrier_ev": 1.636, "hole_barrier_ev": 2.773}}, "tests_of_the_structures": {"stacks": {"calculated": 10, "passed": 10}, "cells_of_the_glass": {"calculated": 6, "passed": 6}}, "definitions": "The barrier for holes is the channel's valence edge less the insulator's, and that for electrons is the insulator's conduction edge less the channel's. By our own rule, the glass's valence edge passes over one filled level for every 20 anions, which in oxides usually puts it 0.2 to 0.7 eV under the highest, and with nitrogen can put it further. Its conduction edge passes over up to as many empty levels that are spread over fewer than ten atoms.", "run_times": ["r²SCAN and HSE06 on the channel's crystal in our DFT code (8 atoms): 120 s on 16 vCPUs (Intel Xeon).", "melt and quench of the insulator on the channel with PET-MAD, 10 runs (230 atoms): 908 to 1,190 s each on 16 vCPUs (AMD EPYC, Intel Xeon).", "r²SCAN relaxation of the stack in our DFT code, 10 runs (230 atoms): 244 to 304 s each on 16 vCPUs (AMD EPYC, Intel Xeon).", "melt, quench and vibrations of the glass with PET-MAD, on its energy's gradient, 6 runs (105 atoms): 1,636 to 2,085 s each on 4 vCPUs (Intel Xeon).", "r²SCAN relaxation of the glass in our DFT code, 6 runs (105 atoms): 107 to 632 s each on 16 vCPUs (AMD EPYC, Intel Xeon).", "levels of the glass in our DFT code, once with HSE06 and twice with dielectric-dependent PBE0, 6 runs (105 atoms): 233 to 702 s each on 16 vCPUs (AMD EPYC, Intel Xeon)."]}